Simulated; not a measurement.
{"fragment": "Al(N(CH3)2)2(EtCp)", "formula": "AlC11H21N2", "abbreviations": {"EtCp": "ethylcyclopentadienyl, C7H9"}, "face": "CoAl(110)", "about": "Part of a network of reactions for the thermal atomic layer deposition of CoAl on itself. The slab was cut from the crystal at rev-vdW-DF2's lattice (a = 2.839 Å), and is 6.2 Å thick, with its lowest 50% of atoms held and Al and Co outermost. It's the face that NiAl and RhAl have lowest in rev-vdW-DF2, and its surface energy is 5% above that of CoAl's own lowest, (210), at the middle of the film's range of chemical potentials. In rev-vdW-DF2's tests of this slab with Cl, CO and an adatom, a finer k-mesh than the energies' moved an energy of adsorption by up to 0.02 eV (0.8%), a wider cell (where the site was the same) by 0.006 eV (0.3%), and more held layers by 0.04 eV (1.9%), where the percentages are of those energies' mean size. The clean slab has no moment in rev-vdW-DF2, but r²SCAN+rVV10 has a magnetic state that is 41 meV an atom lower, which isn't used.", "method": "Plane-wave PAW DFT. rev-vdW-DF2 made the structures and vibrations, from starts that learned potentials proposed, and r²SCAN+rVV10, optB88-vdW and RPBE are single points on those structures. optB88-vdW is close kin to rev-vdW-DF2, so their agreement shows little, and RPBE has no dispersion, so it binds large fragments too weakly. A star marks what is adsorbed. Each fragment is alone in its cell on a clean face, where a film that grows is crowded and rough. Energies are electronic, with no zero-point energy unless they say so. The slab is Al56Co56, with its lowest 56 atoms held, in a cell of 1.60 nm² by 25 Å, with a dipole correction. Its k-mesh is 2×2 shifted for structures and 2×2 shifted for energies, which are extrapolated from a Gaussian smearing of 0.2 eV. Each energy had a search for lower electronic states. rev-vdW-DF2's also tested for a magnet, and the other methods have spin only where it found one. Free molecules and solids were relaxed in rev-vdW-DF2 too, in cells and meshes of their own, and each method has one cutoff for them and the slab. Atoms count as bonded within 1.22 times the sum of their covalent radii plus 0.1 Å, and hollows of different stacking aren't told apart. Wavenumbers are with the slab held still, so by the reduced mass the stretch of a bond to one of its atoms is too low, by up to about half where that atom is much the lighter.", "search": "The learned potential PET-MAD relaxed 112 starts, which were made by docking it at random sites. It then tried 96 changes to the lowest. Another learned potential relaxed 144 more starts. DFT relaxed 4 of the proposed structures.", "known_errors": ["Against 9 binding energies of H, O and small molecules on Ru, Rh and Ir, derived from measurements, the mean absolute error was 0.33 eV (29% of the mean size) in rev-vdW-DF2, 0.49 (43%) in r²SCAN+rVV10, 0.33 (29%) in optB88-vdW and 0.29 (25%) in RPBE. In rev-vdW-DF2, all of them were too strong. RPBE's error is mostly that of NH₃ and two alkanes, which it binds too weakly or not at all. In rev-vdW-DF2, 7 differences between them of over 0.2 eV (0.61 on average) were 25% off, and 100% had the right sign. So rev-vdW-DF2 missed our pass mark (0.2 eV and 25%, with differences under 50% off and 85% right in sign). Trends between faces are barely tested. No measured case had a halogen, a precursor or a large ligand, or was on Mo or a compound.", "In all 26 whole reactions that were checked against tabulated enthalpies (of metal halides, carbonyls and RuO₄), all four methods put the way from the gaseous precursor to the film too far uphill, by a mean 1.6 to 1.9 eV a molecule (47% to 57% of the mean size). Their spread doesn't show this error, and how it's shared among the steps is unknown.", "A random 75 early fragments were searched again, about three times as hard and from another seed. In rev-vdW-DF2 that found a state over 0.1 eV lower (3% of a mean formation energy) in 6 of them, by at most 0.8 eV. The larger ones among them had had about 50 to 65 starts on PET-MAD, where later ones have 112."], "first_starts_that_became_something_else_on_PET-MAD": {"Al(N(CH3)2)2* + (EtCp)*": 6, "Al(N(CH3)2)(EtCp)* + N(CH3)2*": 2, "Al(cyclo[C(CH2CH3)CHCCHCH])(N(CH3)2)2* + H*": 1, "Al(cyclo[C(CH2CH3)CH(N(CH3)2)CHCHCH])(N(CH3)2)*": 1}, "adsorption_energy_eV": {"reaction": "Al(N(CH3)2)2(EtCp)(g) → Al(N(CH3)2)2(EtCp)*", "rev-vdW-DF2": -3.4, "r²SCAN+rVV10": -3.91, "optB88-vdW": -3.2, "RPBE": -0.64, "range": "3.27 eV, 117% of their mean size (0.71 eV without RPBE)", "signs": "agree"}, "formation_energy_eV": {"reaction": "Al(solid) + 11 CH4(g) + 2 NH3(g) → Al(N(CH3)2)2(EtCp)* + 14.5 H2(g)", "rev-vdW-DF2": 6.92, "r²SCAN+rVV10": 7.8, "optB88-vdW": 6.79, "RPBE": 11.84, "range": "5.05 eV, 61% of their mean size (1.01 eV without RPBE)", "signs": "agree"}, "desorption": {"about": "Whole, by detailed balance with an ideal gas, assuming that every collision sticks with no barrier, on 15 sites a nm². It may react sooner. The adsorbate's atoms vibrate harmonically on a rigid slab, with imaginary modes and those under 50 cm⁻¹ raised to that, which understates the entropy of what is loosely bound.", "°C": [200, 300, 400], "rev-vdW-DF2_zero_point_change_on_adsorbing_eV": -0.02, "free_energy_of_adsorption_at_10_Pa_eV": {"rev-vdW-DF2": [-1.71, -1.36, -1.0], "r²SCAN+rVV10": [-2.22, -1.86, -1.5], "optB88-vdW": [-1.52, -1.16, -0.8]}, "log10_rate_constant_per_s": {"rev-vdW-DF2": [-14.5, -8.2, -3.8], "r²SCAN+rVV10": [-19.9, -12.6, -7.6], "optB88-vdW": [-12.4, -6.5, -2.3], "range": [7.5, 6.1, 5.3]}, "unbound_at_this_structure_or_too_weakly_bound_for_a_rate_in": ["RPBE"]}, "in_rev-vdW-DF2": {"bonded": "Al to 1 Al and 2 Co; C to 1 Al and 1 Co (×2); C to 1 Co (×2); C to 1 Al; N to 1 Co", "bonds_to_the_slab_Å": {"Al1–Co(s)": [2.44, 2.69], "Al1–Al(s)": [2.62], "C9–Co(s)": [2.14], "C9–Al(s)": [2.47], "C10–Co(s)": [2.07], "C10–Al(s)": [2.44], "C12–Co(s)": [2.05], "C14–Al(s)": [2.3], "C16–Co(s)": [2.06], "N22–Co(s)": [2.13]}, "own_bonds_Å": {"C2–C6": 1.53, "C6–C9": 1.53, "C9–C10": 1.51, "C10–C12": 1.45, "Al1–C14": 2.14, "C12–C14": 1.52, "C9–C16": 1.45, "C14–C16": 1.53, "Al1–N22": 1.93, "C18–N22": 1.48, "N22–C23": 1.48, "Al1–N31": 1.85, "C27–N31": 1.45, "N31–C32": 1.45}, "bader_charge_e": -0.7, "bader_charges_e": {"Al1": 2.21, "C2": 0.02, "C6": 0.04, "C9": -0.23, "C10": -0.28, "C12": -0.2, "C14": -0.71, "C16": -0.19, "C18": 0.29, "N22": -1.26, "C23": 0.32, "C27": 0.34, "N31": -1.32, "C32": 0.34}, "work_function_eV": {"clean": 5.01, "with_it": 4.12}, "d_band_centre_of_the_bonded_atoms_when_clean_eV": -0.72, "largest_move_of_a_slab_atom_Å": 0.24, "wavenumbers_cm-1": "61 66 77 93 96 104 122 143 159 162 183 185 194 198 226 239 242 246 265 271 293 300 310 333 353 378 388 409 448 461 534 547 570 599 620 739 756 817 846 874 898 904 942 948 952 968 973 1001 1026 1036 1046 1055 1065 1066 1085 1092 1104 1123 1134 1143 1187 1189 1225 1227 1246 1278 1312 1341 1362 1380 1382 1400 1409 1411 1413 1416 1426 1428 1431 1431 1442 1443 1447 1458 2778 2795 2802 2850 2862 2869 2881 2893 2897 2908 2915 2925 2953 2976 3000 3007 3008 3011 3042 3072 3090", "poses_and_their_eV_above_it_on_the_structures_mesh": [["Al to 1 Al and 2 Co; C to 1 Al and 1 Co (×2); C to 1 Co (×2); C to 1 Al; N to 1 Co", 0.0], ["Al to 1 Al and 2 Co; C to 1 Al and 1 Co (×2); C to 1 Co (×2); C to 1 Al; N to 1 Co (×2)", 0.05], ["Al to 1 Al and 2 Co; C to 1 Co (×2); C to 1 Al and 1 Co (×2); N to 1 Co (×2)", 0.11], ["Al to 1 Al and 2 Co; C to 1 Co; C to 1 Al and 2 Co; H to 1 Co; N to 1 Co (×2)", 0.48]], "structure_Å": "Al1 0.00 0.00 1.97; C2 -0.44 5.95 3.31; H3 -0.60 6.89 3.85; H4 0.04 5.24 3.99; H5 0.27 6.16 2.49; C6 -1.77 5.41 2.79; H7 -2.35 6.22 2.31; H8 -2.39 5.10 3.66; C9 -1.69 4.19 1.88; C10 -2.92 3.31 1.78; H11 -3.84 3.66 2.27; C12 -2.50 1.93 1.87; H13 -3.17 1.21 2.36; C14 -1.02 1.87 2.21; H15 -0.89 1.70 3.30; C16 -0.56 3.29 1.90; H17 0.33 3.65 2.42; C18 2.65 -0.63 2.75; H19 2.45 -1.60 2.27; H20 2.42 -0.72 3.82; H21 3.74 -0.45 2.64; N22 1.86 0.46 2.15; C23 2.29 1.67 2.88; H24 2.09 1.55 3.97; H25 1.77 2.56 2.53; H26 3.37 1.84 2.74; C27 -0.21 -2.49 3.44; H28 -0.21 -2.82 4.50; H29 0.80 -2.66 3.03; H30 -0.90 -3.17 2.89; N31 -0.61 -1.10 3.33; C32 -1.96 -0.96 3.85; H33 -2.04 -1.41 4.86; H34 -2.72 -1.47 3.21; H35 -2.25 0.10 3.94; Al(s) -0.65 1.54 -0.05; Co(s) -0.66 -0.93 -0.18; Co(s) 1.73 0.70 0.04; Al(s) -3.02 4.86 -0.10; Co(s) -0.70 4.01 -0.02; Co(s) -2.99 2.38 -0.06"}, "notes_on_the_results": {"doubts": ["It has a ring that lies on the slab, and holds its Al by only one carbon, so it's well on the way to splitting."]}, "run_times": ["a search for a fragment's poses with the learned potential PET-MAD (147 atoms): 1,707 s on 16 vCPUs (AMD EPYC).", "relaxations with a learned potential, and not DFT (147 atoms): 38 s on one shared H100.", "rev-vdW-DF2 relaxation of a slab, 5 runs (112 to 147 atoms): 90 to 486 s each on 16 vCPUs (AMD EPYC, Intel Xeon).", "rev-vdW-DF2 single point on a slab, with a search for lower electronic states, 4 runs (112 to 147 atoms): 39 to 1,144 s each on 16 vCPUs (AMD EPYC, Intel Xeon).", "r²SCAN+rVV10 single point on a slab, with a search for lower electronic states, 2 runs (112 to 147 atoms): 161 to 229 s each on 16 vCPUs (AMD EPYC).", "optB88-vdW single point on a slab, with a search for lower electronic states, 2 runs (112 to 147 atoms): 59 to 90 s each on 16 vCPUs (AMD EPYC).", "RPBE single point on a slab, with a search for lower electronic states, 2 runs (112 to 147 atoms): 37 to 161 s each on 16 vCPUs (AMD EPYC, Intel Xeon).", "rev-vdW-DF2 force constants of an adsorbate by finite differences in the DFT code, 6 runs (147 atoms): 802 to 2,199 s each on 16 vCPUs (AMD EPYC, Intel Xeon)."]}